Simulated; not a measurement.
{"formula": "KSr2SbCl8", "space_group": "P2/m", "property": "Bader charges", "method": {"name": "r²SCAN+rVV10, with Bader's analysis of the density", "program": "our DFT code", "known_error": "In our tests on over 100 crystals, our DFT code's and VASP's mean charges of an element differed by 0.01 e in the median, and by about 0.3 e at most, in perchlorates, where our DFT code's match a calculation with all the electrons."}, "notes": ["Sites are numbered by element in the order of the structure's list, and are given only where an element's atoms differ by 0.05 e or more.", "A Bader charge is not an oxidation state: in a salt it's usually smaller, and in an alloy it also counts how the atoms share the space.", "Our own script averages the atoms' charges, and gives any maximum of the density on a bond between two like atoms of a non-metal or metalloid to those atoms.", "The values leave out spin–orbit coupling.", "The remaining notes are on the crystal's structure and ground state.", "The gap of a halide in r²SCAN+rVV10 is typically 25 to 35% too narrow, by our tests.", "With spin–orbit coupling a gap in r²SCAN+rVV10 is usually too narrow, so it needn't be nearer the real one than the gap without."], "values": {"mean_charges_e": {"K": 0.86, "Sr": 1.64, "Sb": 1.74, "Cl": -0.74}, "charges_of_unlike_sites_e": {"Cl1": -0.82, "Cl2": -0.72, "Cl3": -0.7}, "mean_basin_volumes_Å3": {"K": 20.8, "Sr": 19.3, "Sb": 18.6, "Cl": 35.7}}, "structure": {"cell": {"a": 6.457, "b": 8.89, "c": 6.515, "beta": 90.39}, "sites": [["K", "1a", 0, 0, 0], ["Sr", "2l", 0.5, 0.2483, 0.5], ["Sb", "1b", 0, 0.5, 0], ["Cl", "2m", 0.2569, 0, 0.3759], ["Cl", "2n", 0.2403, 0.5, 0.3429], ["Cl", "4o", 0.2422, 0.2836, 0.8598]], "relaxed_in": "r²SCAN+rVV10", "starting_structure": "a calculated one from the Alexandria database"}, "ground_state": {"method": "r²SCAN+rVV10", "program": "our DFT code", "energy_above_hull_meV_per_atom": 89, "magnetic_order": "none"}, "notes_on_the_results": {"notes": ["The basins leave out 3% of the cell, where the density is under 0.001 electrons per bohr³."]}, "run_times": {"this_property": ["Our DFT code, r²SCAN+rVV10 single point with Bader charges (12 atoms, 96 k-points): 17 s on 16 vCPUs (Intel Xeon)."]}}